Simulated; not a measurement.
{"formula": "CaAu3Sb2", "space_group": "Immm", "property": "Mössbauer parameters", "of": {"nucleus": "121Sb"}, "method": {"name": "r²SCAN", "program": "dft", "known_error": "In our tests its isomer shifts missed 16 measured ones by 0.5 mm/s on average, and its quadrupole couplings missed 83 measured ones of various elements, three of them Sb's, by 10% in the median."}, "notes": ["The parameters are for atoms at rest. Velocities are for the γ ray of 37.13 keV. The coupling is eQVzz, for the ground level's tabulated quadrupole moment Q of −543 mb (Stone, IAEA, INDC(NDS)-0833, 2021). A site's number counts its element's sites in the structure's order.", "The isomer shift is against InSb, from the density at the nucleus by a straight line that is fitted to the measured shifts of 16 sites. In our tests that line put InSb itself at +0.47 mm/s, and not at zero. How well it ranks similar crystals hasn't been tested.", "Spin–orbit coupling is left out, which can move the gradients at and beside Au and Sb. In our tests it moved some heavy elements' by next to nothing, and Bi's in Bi₂Se₃ by over half."], "caution": "Some of these results are doubtful; see the notes after them.", "structure": {"cell": {"a": 5.051, "b": 7.429, "c": 14.718}, "sites": [["Ca", "4i", 0, 0, 0.1367], ["Au", "4g", 0, 0.3131, 0], ["Au", "8l", 0, 0.2173, 0.3095], ["Sb", "4h", 0, 0.3038, 0.5], ["Sb", "4j", 0.5, 0, 0.3182]], "relaxed_in": "r²SCAN", "starting_structure": "a calculated one from the Alexandria database"}, "values": {"sites": {"Sb1": {"isomer_shift_mm_per_s": -0.03, "quadrupole_coupling_mm_per_s": -7.11, "Vzz_1e21_V_per_m2": 16.2, "asymmetry": 0.06, "Vzz_axis": "along b (towards a neighbouring Sb)"}, "Sb2": {"isomer_shift_mm_per_s": -1.49, "quadrupole_coupling_mm_per_s": 2.51, "Vzz_1e21_V_per_m2": -5.74, "asymmetry": 0.36, "Vzz_axis": "along c"}}, "mean_isomer_shift_mm_per_s": -0.76}, "ground_state": {"method": "r²SCAN", "program": "dft", "energy_above_hull_meV_per_atom": 75, "magnetic_order": "none"}, "notes_on_the_results": {"notes": ["At Sb2, a coarser mesh of k-points changes the quadrupole coupling by 0.13 mm/s.", "By Löwdin's projections, Sb1's valence shell holds 1.70 s and 3.66 p electrons, of which the p orbital along the axis of Vzz holds 1.03 electrons, and the two across it 1.31 each on average; Sb2's valence shell holds 1.80 s and 3.66 p electrons, of which the p orbital along the axis of Vzz holds 1.25 electrons, and the two across it 1.20 each on average. These counts move charge from anions to cations, so they compare only between sites with like neighbours, and to about 0.03 electron. In our tests such counts followed large changes of a gradient, but not always those of about 10%. In a few test crystals an s electron was worth about −19 mm/s of shift, and a p electron +1."]}, "run_times": {"this_property": ["r²SCAN single point with electric field gradients, 2 runs (12 atoms): 9 s (320 k-points) and 28 s (648 k-points) on 16 vCPUs.", "r²SCAN single point (12 atoms, 320 k-points): 14 s on 16 vCPUs (AMD EPYC).", "Together these used 14 vCPU-minutes."]}}